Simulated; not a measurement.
{"formula": "Co5V2O8(OH)4", "space_group": "C2/m", "property": "magnetic ground state among collinear orders", "method": {"name": "r²SCAN+U (U = 2.3 eV on Co and 1 eV on V)", "program": "dft", "known_error": "On oxides and halides with a U in our tests, it told rightly whether a magnet has a net moment or is an antiferromagnet in 158 of 184, missed measured ordered moments by 0.3 μB on average, and gave an order to 10 of 11 that really have none. Its competing phases and elements may have used any of our builds. Put on one zero, their energies agreed within 0.13 meV per atom in nine of ten, but about one magnetic run in fifty ended in another state."}, "notes": ["The moments are spins alone, and a site's is that within a sphere whose radius is about 0.4 of its atom's shortest bond.", "A label such as Co1 counts that element's sites, in the structure's order.", "In our tests on oxides, the gap in r²SCAN with a U missed measured ones by 0.5 eV on average, and was about as often too wide as too narrow."], "caution": "Some of these results are doubtful; see the notes after them.", "values": {"magnetic_order": "ferrimagnetic", "kind_of_order_is_decided_in_this_method": false, "net_moment_μB_per_formula_unit": 3.0, "magnetisation_T": 0.16, "site_moments_μB": {"Co1": 2.61, "Co2": [2.59, -2.59], "Co3": [2.57, -2.57]}, "list_of_orders": [{"order": "spins opposed in all of the Co2–Co2 pairs at 2.84 Å, all of the Co2–Co3 pairs at 3.01 Å, all of the Co1–Co3 pairs at 3.07 Å and half of the Co3–Co3 pairs at 4.95 Å", "energy_meV_per_magnetic_atom": -2.3}, {"order": "the ground state's order (spins opposed in all of the Co2–Co2 pairs at 2.84 Å, all of the Co2–Co3 pairs at 3.01 Å, half of the Co1–Co3 pairs at 3.07 Å and all of the Co3–Co3 pairs at 4.95 Å)", "energy_meV_per_magnetic_atom": -2.3}, {"order": "spins opposed in none of the Co2–Co2 pairs at 2.84 Å, half of the Co2–Co3 pairs at 3.01 Å, half of the Co1–Co3 pairs at 3.07 Å and none of the Co3–Co3 pairs at 4.95 Å", "energy_meV_per_magnetic_atom": -1.8}, {"order": "parallel spins", "energy_meV_per_magnetic_atom": 0}]}, "structure": {"cell": {"a": 9.56, "b": 9.162, "c": 5.198, "beta": 98.53}, "sites": [["Co", "2a", 0, 0, 0], ["Co", "4g", 0, 0.3455, 0], ["Co", "4h", 0, 0.179, 0.5], ["V", "4i", 0.311, 0, 0.4462], ["O", "4i", 0.1256, 0, 0.3815], ["O", "4i", 0.3765, 0, 0.1549], ["O", "8j", 0.1051, 0.1735, 0.8632], ["O", "8j", 0.1304, 0.3491, 0.3736], ["H", "8j", 0.2058, 0.1693, 0.8596]], "relaxed_in": "r²SCAN+U (U = 2.3 eV on Co and 1 eV on V)", "starting_structure": "a guess, made by putting other elements into another crystal's structure, and relaxing or resizing it with learned potentials"}, "ground_state": {"method": "r²SCAN+U", "program": "dft", "energy_above_hull_meV_per_atom": 0}, "notes_on_the_results": {"notes": ["By their coarse meshes of k-points, the list's energies can be several meV off.", "The magnetic order is undecided, since the lowest states are too close to rank with confidence. One of them has opposed spins and no net moment, and the values are for another. Spins are opposed in all of the Co2–Co2 pairs at 2.83 Å and in all of the Co2–Co3 pairs at 3.01 Å.", "This is the lowest state found from 31 collinear starts. The list's distances and energies, per Co, are from rougher runs with fewer k-points, on the structure relaxed from parallel spins. With the two compared states relaxed and with the full k-points, this state lies 2.5 meV per Co below parallel spins. The gap depends on the order: in r²SCAN+U and on the same k-points, another state, with opposed spins and no net moment, has a gap that is 0.05 eV wider. The list leaves out further states, from −1.7 up.", "The electrons with a U may settle in several states, and this is the lowest that a search found in this cell. The orbitals with a U have less symmetry than the starting structure, and the atoms were free to follow."]}}